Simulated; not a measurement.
{"formula": "Cd(OH)Cl", "space_group": "P6_3mc", "property": "spin–orbit splittings at the band edges", "method": {"name": "r²SCAN with spin–orbit coupling", "program": "dft", "known_error": "In our tests on 11 semiconductors with no atom heavier than tellurium, r²SCAN's split-off energies were typically 5% under the measured ones (in Carrier and Wei, arXiv:cond-mat/0403409), while its gaps are usually too narrow, and its spin splittings have had only one test against measurement (Sakano et al., arXiv:1205.3005)."}, "notes": ["The bands, and so the gap, were made self-consistent with spin–orbit coupling, with no atom moved.", "The remaining notes are on the crystal's structure and ground state.", "The gap in r²SCAN+rVV10 is typically 20 to 30% too narrow, by our tests."], "structure": {"cell": {"a": 3.674, "c": 10.079}, "sites": [["Cd", "2b", "1/3", "2/3", 0], ["O", "2a", 0, 0, 0.0773], ["H", "2a", 0, 0, 0.1735], ["Cl", "2b", "1/3", "2/3", 0.3311]], "relaxed_in": "r²SCAN+rVV10", "starting_structure": "a measured one from the Crystallography Open Database"}, "values": {"r²SCAN_gap_without_the_coupling_eV": 3.15, "r²SCAN_gap_with_the_coupling_eV": 3.15, "valence_top_at": "Γ", "conduction_bottom_at": "Γ", "valence_spin_splitting_meV": 0, "conduction_spin_splitting_meV": 0, "conduction_spin_splitting_coefficient_α_eV_Å": "under 0.05"}, "ground_state": {"method": "r²SCAN+rVV10", "program": "dft", "energy_above_hull_meV_per_atom": 0, "magnetic_order": "none"}, "notes_on_the_results": {"notes": ["Without the coupling, neither edge is a threefold level that lies clear of the other bands, so no split-off energy is given.", "Spins at the valence edge: the band's two branches lie within 1 meV of each other. At Γ the level is fourfold, or nearly, so no one linear coefficient describes it.", "Spins at the conduction edge: the band's two branches lie within 1 meV of each other. Near Γ they have no splitting that is linear in k, or one with a coefficient under 0.05 eV Å."]}, "run_times": {"this_property": ["r²SCAN single point, 2 runs (8 atoms): 6 s (108 k-points) and 10 s (400 k-points) on 4 vCPUs (AMD EPYC).", "r²SCAN single point with band energies, 2 runs (8 atoms, 108 k-points): 5 s (bands at 3 k-points) and 9 s (bands at 63 k-points) on 4 vCPUs (AMD EPYC).", "r²SCAN+SOC single point with band energies (8 atoms, 108 k-points, with a search for the band edges over many further k-points): 9 s on 16 vCPUs (AMD EPYC).", "Together these used 4.4 vCPU-minutes."]}}